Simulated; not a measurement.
{"property": "core-level binding energies and their shifts (XPS)", "surface": "bare α-Al₂O₃(0001)", "species": "N2H4 (hydrazine), adsorbed whole. 1 of its N is bonded to 1 Al of the surface.", "structure_from": "r²SCAN+rVV10 in our DFT code relaxed it, after a search with a learned potential. It's the lowest structure found in which the adsorbate stays whole, and its reactions, which may lead lower, weren't searched for. In that functional it lies at -2.04 eV from the clean slab and the free adsorbate.", "series": ["Core levels after adsorption of N2H4 on bare oxides, changing the oxide", "Core levels after adsorption of N2H4 on α-Al₂O₃(0001), changing how the surface is ended"], "slab": "The slab was cut from the bulk crystal, with 4 Al–O₃–Al layers, of which the lowest is held. Its back is bare and relaxed. Here its cell has 56 Al, 84 O, 2 N and 4 H in all, on 1.37 nm², which makes 0.73 of the added species per nm².", "definition": "A binding energy is the energy that takes one electron out of that atom's core shell, with the other electrons relaxed and the nuclei held, as in the main line of an X-ray photoelectron spectrum (XPS). It counts from the clean face's vacuum level, with the substrate's own lines held where they are on the clean face, as spectra are aligned in practice. A measured spectrum counts from the sample's Fermi level, and so lies several eV lower, so it's the distances between the lines here, the substrate's included, that compare with one. A shift is this line less the other, so that a positive one is a higher binding energy. Its initial-state part is the change in the depth of the shell's Kohn–Sham level without a hole, and its final-state part is the rest, which is negative where the hole is better screened. Satellites, multiplets and vibrations are left out.", "method": "Plane-wave PAW DFT in VASP 6.6.1, in r²SCAN, HSE06 and PBEsol, all on that one structure, with a cutoff of 450 eV, real-space projectors, Gaussian smearing of 0.05 eV, the Γ point, and the Coulomb kernel cut off across the vacuum. The PAW files are Al_GW, O, N_GW and H. Each energy is the difference of two self-consistent total energies, with and without the hole (ΔSCF). The hole is spherical and has no spin, and the rest of the core is frozen. The runs have no spin. The electron leaves the slab. Our own classical correction turns the thin slab, with a hole in every cell, into a thick solid with one hole. It treats the hole as a charge in a layered dielectric (after Komsa and Pasquarello, Phys. Rev. Lett. 110, 095505, 2013), whose permittivity is the slab's own answer to a field in r²SCAN. With a hole the bands' fillings are held, with few or no empty bands, so VASP's warnings of too few bands and of their order are expected. The energy is minimised until a step gains under 3 meV, or for at most 16 steps (twice, if those still gain over 30), in PBEsol from the ground state's orbitals, and then in each other functional from the last one's. That aims at the state which grows out of the ground state, though where the hole pulls an empty level down, electrons can drift into it. Charges are Bader's, from critic2, and count the hole's own. They're only a rough guide to a shift, since a hole makes its atom's basin swell, and the border between two atoms of one element moves easily. So a species' gain of Bader electrons overstates what the hole draws from the slab, most of all where its atom is bonded to the surface. A bond here is a distance within about 0.4 Å of the sum of two covalent radii.", "scale": "The calculation gives only differences, so each functional is made to match one measured line of each element, which no shift depends on: N 1s at 405.52 eV in NH3 gas (as given by Jana and Herbert, 2023); Al 2p3/2 at 72.7 eV from the Fermi level in aluminium (as given by Preobrajenski et al., 2021), with HSE06 made to match r²SCAN on AlCl3 gas instead; O 1s at 539.9 eV in H2O gas (as given by Ozaki et al., 2016). ", "known_errors": "Our lab check was on OH, water and small molecules on oxides, half of them on TiO₂. r²SCAN missed 14 measured shifts between two lines of one element in one sample by 0.30 eV on average, or 11% of their mean size (HSE06 by 0.31 eV and PBEsol by 0.29 eV), and by 1.1 at most, and had the right sign in 14 of the 14 of 0.2 eV or more. It missed 4 distances between lines of unlike elements by 0.34 eV on average, or 0.16% (HSE06 by 0.26 eV and PBEsol by 0.53 eV), and by 0.5 at most. That met our own marks. The scale of Al is set in a metallic crystal, and carries over to other materials less well. On such scales r²SCAN's binding energies of gases were off from measurements by -0.1 to +0.1 eV for Sn, -1.2 to -0.3 eV for Ti, -1.1 to -0.3 eV for Cr, +0.3 to +0.4 eV for Fe and +0.2 to +0.9 eV for Co (at most 0.3%), and no other element was tested. A distance between such a line and another element's has that error too, and shifts between like compounds should be surer. On the molecules by which we chose the PAW files, r²SCAN's shifts differed on average from those of all-electron PySCF, whose whole core relaxes, by 0.04 eV for N (1%; 8 molecules; 0.02 eV in the final-state part alone), 0.15 eV for Al (6%; 6 molecules; 0.09 eV in the final-state part alone) and 0.03 eV for O (2%; 8 molecules; 0.05 eV in the final-state part alone). In tests on a few insulators and semiconductors, a line moved by 0.03 eV on average and 0.16 at most with the holes twice as far apart, at the same coverage (21 holes, in PBEsol); by 0.03 eV on average and 0.10 at most with a thicker slab (9 holes, in PBEsol); by 0.01 eV on average and 0.08 at most with a finer k-mesh (15 holes, in PBEsol); by 0.03 eV on average and 0.13 at most with a cutoff of 600 eV and exact projectors (9 holes, in r²SCAN). Between our thin slabs of one compound, the distance of the substrate's own lines from each other varies by up to about 0.4 eV (0.7 in SrTiO₃). No shift of a surface species from a free molecule was checked against measurements, and such a one also has the error of the face's vacuum level. The lines are for this coverage, and include the field of the species in the other cells. In three PBEsol tests outside metals, a quarter of the coverage moved a line by 0.14 to 0.37 eV, or 14 to 27% of the species' change to the vacuum level. A line also depends on its structure: bonds 0.02 Å shorter moved one molecule's Hf 4f by 0.22 eV.", "substrate": {"about": "Its own lines are of a hole on one atom near the clean slab's middle, which is only 3 Å under its outermost atoms, moved by their initial-state shifts to the mean of that element's atoms there.", "binding_energy_eV": {"Al 2p3/2": {"r²SCAN": 78.69, "HSE06": 78.57, "PBEsol": 78.47}, "O 1s": {"r²SCAN": 535.34, "HSE06": 535.24, "PBEsol": 535.46}}, "electronic_permittivity_in_the_slab's_middle_in_r²SCAN": 3.2, "change_of_the_vacuum_level_from_the_clean_face's_in_r²SCAN_eV": -0.36}, "lines": [{"line": "N 1s", "atom": "N1", "which_is": "N in N2H4, bonded to 2 H and N, and to Al of the surface", "atoms_like_it_with_itself": 1, "bond_lengths_ang": {"H": [1.02, 1.02], "N": [1.48], "surface Al": [1.96]}, "height_over_the_clean_face's_outermost_heavy_atom_ang": 2.2, "binding_energy_eV": {"r²SCAN": 407.19, "HSE06": 407.23, "PBEsol": 407.19}, "shifts": [{"from": "free N2H4's N bonded to 2 H and N", "eV": {"r²SCAN": 1.23, "HSE06": 1.23, "PBEsol": 1.18}, "initial-state_part_in_r²SCAN_eV": 2.53, "final-state_part_in_r²SCAN_eV": -1.3}], "in_r²SCAN": {"bader_charge_without_and_with_the_hole_e": [-0.98, -1.03], "species'_gain_of_bader_electrons_with_the_hole": 0.12, "correction_for_the_hole's_images_already_included_eV": 2.51}}, {"line": "N 1s", "atom": "N2", "which_is": "N in N2H4, bonded to 2 H and N", "atoms_like_it_with_itself": 1, "bond_lengths_ang": {"H": [1.02, 1.02], "N": [1.48]}, "height_over_the_clean_face's_outermost_heavy_atom_ang": 2.6, "binding_energy_eV": {"r²SCAN": 405.86, "HSE06": 405.93, "PBEsol": 405.81}, "shifts": [{"from": "free N2H4's N bonded to 2 H and N", "eV": {"r²SCAN": -0.1, "HSE06": -0.06, "PBEsol": -0.19}, "initial-state_part_in_r²SCAN_eV": 1.14, "final-state_part_in_r²SCAN_eV": -1.24}], "in_r²SCAN": {"bader_charge_without_and_with_the_hole_e": [-0.76, -0.87], "species'_gain_of_bader_electrons_with_the_hole": 0.13, "correction_for_the_hole's_images_already_included_eV": 2.51}}, {"line": "Al 2p3/2", "atom": "Al3", "which_is": "surface Al bonded to 3 O, and to N of the species", "atoms_like_it_with_itself": 1, "bond_lengths_ang": {"O": [1.71, 1.72, 1.72], "species N": [1.96]}, "height_over_the_clean_face's_outermost_heavy_atom_ang": 0.3, "binding_energy_eV": {"r²SCAN": 78.3, "HSE06": 78.24, "PBEsol": 78.21}, "shifts": [{"from": "the substrate's own line", "eV": {"r²SCAN": -0.39, "HSE06": -0.33, "PBEsol": -0.27}, "initial-state_part_in_r²SCAN_eV": -0.79, "final-state_part_in_r²SCAN_eV": 0.4}], "in_r²SCAN": {"bader_charge_without_and_with_the_hole_e": [2.46, 2.94], "correction_for_the_hole's_images_already_included_eV": 2.23}}], "agreement_of_the_functionals": {"shifts_whose_sign_they_agree_on": 2, "shifts_whose_sign_they_disagree_on": 0, "other_shifts_within_0.1_eV_of_zero_in_one_or_more": 1, "their_mean_span": "0.10 eV, or 18% of the shifts' mean size"}, "clean_face's_top_atoms'_binding_energies_in_r²SCAN_eV": ["Al bonded to 3 O, 0.0 Å deep: 79.04", "Al bonded to 6 O, 1.0 Å deep: 78.19", "Al bonded to 6 O, 1.3 Å deep: 78.65"], "structure": {"about": "In Å, with z along the outward normal. The atoms with lines are numbered, and the rest of the species and the slab's nearest atoms follow.", "cell_ang": [[12.576, 0.0, 0.0], [-6.288, 10.891, 0.0], [0.0, 0.0, 20.0]], "atoms": ["N1 0.00 0.00 0.00", "N2 -1.38 0.41 0.34", "Al3 0.21 0.00 -1.95", "H -1.45 1.35 -0.05", "H -1.95 -0.13 -0.32", "H 0.13 -0.92 0.42", "H 0.62 0.62 0.50", "O 1.75 -0.58 -2.40", "O -0.08 1.64 -2.40", "O -1.09 -1.04 -2.41", "O -2.73 0.97 -2.37", "O -3.67 -1.44 -2.37", "Al 2.87 0.52 -3.25", "Al -0.70 -2.56 -3.25", "Al -1.59 2.06 -3.25", "O 1.50 1.01 -4.55", "O 0.40 -1.63 -4.55", "O 0.81 -2.99 -2.37", "O -1.34 0.64 -4.55", "O 2.48 2.04 -2.37", "Al 1.97 -2.05 -3.53", "Al 1.08 2.58 -3.52", "Al -2.48 -0.51 -3.53", "O -2.00 3.59 -2.38", "Al 0.19 0.01 -5.40", "Al -4.31 1.57 -2.34"]}, "run_times": ["the ground state of a slab in VASP, in PBEsol and then r²SCAN and then HSE06, with its answer to a field (146 atoms): 1,819 s on 16 vCPUs (AMD EPYC).", "a core hole of a slab in VASP, in PBEsol and then r²SCAN and then HSE06, 3 runs (146 atoms): 855 to 1,140 s each on 16 vCPUs (AMD EPYC)."]}